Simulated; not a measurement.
{"step": "WBr2* + H* → WBr* + HBr*", "face": "W(110)", "about": "Part of a network of reactions for the thermal atomic layer deposition of W on itself. The slab was cut from the crystal at rev-vdW-DF2's lattice (a = 3.172 Å), and is 6.7 Å thick, with its lowest 50% of atoms held. In rev-vdW-DF2's tests of this slab with Cl, CO and an adatom, a finer k-mesh than the energies' moved an energy of adsorption by up to 0.04 eV (2.1%), a wider cell (where the site was the same) by 0.010 eV (0.5%), and more held layers by 0.02 eV (0.8%), where the percentages are of those energies' mean size.", "method": "Plane-wave PAW DFT in our DFT code. rev-vdW-DF2 made the structures and vibrations, from starts that learned potentials proposed, and r²SCAN+rVV10, optB88-vdW and RPBE are single points on those structures. optB88-vdW is close kin to rev-vdW-DF2, so their agreement shows little, and RPBE has no dispersion, so it binds large fragments too weakly. A star marks what is adsorbed. Each fragment is alone in its cell on a clean face, where a film that grows is crowded and rough. Energies are electronic, with no zero-point energy unless they say so. The slab is W64, with its lowest 32 atoms held, in a cell of 1.14 nm² by 27.5 Å, with a dipole correction. Its k-mesh is 3×3 for structures and 3×3 for energies, which are extrapolated from a Gaussian smearing of 0.2 eV. Each energy had a search for lower electronic states. rev-vdW-DF2's also tested for a magnet, and the other methods have spin only where it found one. Wavenumbers are with the slab held still, so by the reduced mass the stretch of a bond to one of its atoms is too low, by up to about half where that atom is much the lighter. Reactants and products are each at their lowest found, and apart, from runs that aren't among those timed here. Atoms count as bonded within 1.22 times the sum of their covalent radii plus 0.1 Å, and hollows of different stacking aren't told apart.", "search": "The learned potential PET-MAD began 36 scans and 80 guesses with the bonds half made, and refined the lowest. DFT tried 1 of the lowest paths, and a lower one may exist. Moves between sites and conformers are taken to be faster than the step. One calculator jumped between all these structures, which is the likely cause of any warning on its trajectory's energy.", "known_errors": ["Against 15 barriers of small molecules on Ru, Rh, Ir and NiAl, derived from measurements (three are those of functionals that match molecular beams, one of them RPBE), the mean absolute error was 0.41 eV (46% of the mean size) in rev-vdW-DF2, 0.50 (55%) in r²SCAN+rVV10, 0.35 (39%) in optB88-vdW and 0.16 (18%) in RPBE. On average rev-vdW-DF2 put the 7 from the gas 0.56 eV (77%) too low, the 5 splittings on the surface 0.29 eV (31%) too low and the 3 recombinations 0.28 eV (22%) too high. In rev-vdW-DF2, 29 differences between them of over 0.2 eV (0.87 on average) were 58% off, and 86% had the right sign. So rev-vdW-DF2 missed our pass mark (0.2 eV and 25%, with differences under 50% off and 85% right in sign). RPBE met it. Trends between faces are barely tested. No measured case had a halogen, a precursor or a large ligand, or was on Mo or a silicide.", "In all 26 whole reactions that were checked against tabulated enthalpies (of metal halides, carbonyls and RuO₄), all four methods put the way from the gaseous precursor to the film too far uphill, by a mean 1.6 to 1.9 eV a molecule (47% to 57% of the mean size). Their spread doesn't show this error, and how it's shared among the steps is unknown.", "A random 162 steps were searched again on PET-MAD alone, about three times as hard and from another seed. In rev-vdW-DF2 its top was over 0.1 eV lower (about 14% of a typical barrier) in 24, and that much higher in 11. Only 10 of the lower ones were converged saddles that lead to the products, and those were at most 0.5 eV lower.", "As a test of the program alone, VASP made r²SCAN+rVV10 single points on the same structures for 1099 steps of smaller fragments without spin. Its barriers differed from our DFT code's by a mean 0.004 eV (0.6% of their mean size), and by at most 0.03."], "outcome": "On the lowest proposed path DFT couldn't converge this step's saddle, so the barrier is only an estimate, which may be too high or too low. The top is no stationary point: DFT relaxed it with its reacting coordinates held where PET-MAD's path was highest, and with springs on any other bond within the adsorbate that was about to part. Its distances from the slab were held too, as a first relaxation slid away from that point or was otherwise unsound. ", "reaction_energy_eV": {"rev-vdW-DF2": 2.52, "r²SCAN+rVV10": 2.68, "optB88-vdW": 2.47, "RPBE": 2.17, "range": "0.51 eV, 21% of their mean size (0.21 eV without RPBE)", "signs": "agree"}, "in_rev-vdW-DF2": {"apart": {"WBr2*": "W to 4 W; Br to 1 W (×2)", "H*": "H to 3 W", "WBr*": "W to 4 W", "HBr*": "Br to 1 W"}, "at_the_top": {"bonds_to_the_slab_Å": {"W1–W(s)": [2.5, 2.5, 2.64, 2.99]}, "own_bonds_Å": {"W1–Br3": 2.43, "Br2–H4": 1.41}, "bader_charge_e": -0.22, "bader_charges_e": {"W1": 0.28, "Br2": -0.12, "Br3": -0.49, "H4": 0.11}, "work_function_eV": {"clean": 5.02, "with_it": 5.06}, "d_band_centre_of_the_bonded_atoms_when_clean_eV": 0.0, "largest_move_of_a_slab_atom_Å": 0.13, "wavenumbers_cm-1": "324i 322i 5i 4 6 14 19 67 125 153 257 2677"}}, "run_times": ["a search for a fragment's poses with the learned potential PET-MAD (67 atoms): 220 s on 16 vCPUs (Intel Xeon).", "a search for a step's saddles with the learned potential PET-MAD (68 atoms): 887 s on 16 vCPUs (AMD EPYC).", "rev-vdW-DF2 search for a saddle and its ends in our DFT code, with the learned potential PET-MAD choosing the steps (68 atoms): 7,974 s on 16 vCPUs (AMD EPYC).", "rev-vdW-DF2 relaxation of a slab in our DFT code (64 atoms): 78 s on 16 vCPUs (Intel Xeon).", "rev-vdW-DF2 single point on a slab in our DFT code, with a search for lower electronic states, 3 runs (64 to 68 atoms): 57 to 302 s each on 16 vCPUs (AMD EPYC, Intel Xeon).", "r²SCAN+rVV10 single point on a slab in our DFT code, with a search for lower electronic states, 2 runs (64 to 68 atoms): 151 to 232 s each on 16 vCPUs (AMD EPYC, Intel Xeon).", "optB88-vdW single point on a slab in our DFT code, with a search for lower electronic states, 2 runs (64 to 68 atoms): 48 to 82 s each on 16 vCPUs (AMD EPYC).", "RPBE single point on a slab in our DFT code, with a search for lower electronic states, 2 runs (64 to 68 atoms): 58 to 92 s each on 16 vCPUs (AMD EPYC, Intel Xeon).", "rev-vdW-DF2 relaxation of a held top in our DFT code, with the learned potential PET-MAD choosing the steps (68 atoms): 252 s on 16 vCPUs (Intel Xeon).", "rev-vdW-DF2 force constants of an adsorbate by finite differences in our DFT code (68 atoms): 1,645 s on 16 vCPUs (AMD EPYC)."]}